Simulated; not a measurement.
{"property": "binding energies and charge levels of a defect pair", "host": "wurtzite BeO", "formula": "BeO", "space_group": "P6_3mc", "defect": "B on a site of Be next to a vacancy of Be", "symbol": "B_Be–v_Be", "method": "The defects' values and the gaps are calculated by DFT, and not measured. The main ones are the hybrid HSE06's, with PBE0's and r²SCAN's beside them where those were obtained. The program is the DFT code, a plane-wave PAW code, at 420 eV, with one mean-value k-point in each supercell. In every functional the cell is held at r²SCAN's lattice, and the host's sites and the distances between them are r²SCAN's. At each charge r²SCAN relaxed many starts in the small cell (sites, bonds made or broken, spins and random moves), and the best of those in the main cell. HSE06 then relaxed the best few at the charges that might be stable, with further starts where a carrier might settle on one atom. PBE0, whose gap is wider, relaxed HSE06's lowest states again. Charged cells have Kumagai and Oba's correction (Phys. Rev. B 89, 195205), by our own code, with the static permittivity. Band edges are the perfect crystal's in the same functional, a hybrid's from a coarse mesh plus r²SCAN's change to a fine one, and they aren't shifted to the measured gap. As a check of the size, r²SCAN's lowest structures were relaxed again in the large cell. There is no spin–orbit coupling, dispersion term or vibrational energy. Each run's spin is collinear and fixed. Open shells with no net spin were tried only on dangling bonds in a covalent crystal, or where some moments had turned over by themselves. Holes on separate anions were mostly tried only with parallel spins, so their net spin is undecided.", "known_error": "Against 60 measured levels of pairs, most of them in Si and none a deep one in an oxide, this method's HSE06 missed by 0.09 eV on average and by at most 0.42, so close levels or spins may be in the wrong order, and 14 of the 60 came out metastable or at or beyond a band's edge. Against 18 measured binding energies HSE06 missed by 0.21 eV on average and by at most 0.74, nearly always binding too strongly. Other functionals' values weren't checked against measurements. Levels in wide-gap oxides and nitrides are probably less sure, since they move with the share of exact exchange. The large cell moved about 95% of r²SCAN's levels and bindings by 0.09 eV or less, though it tends to move a layered host's further. Searching 61 defects again, with three times the random moves, found a lower state in HSE06 for 5 of them, by 0.2 to 0.5 eV, and at 7 of 183 stable charges.", "definitions": "The two parts are nearest neighbours of their kinds of site, and an interstitial lies beside its partner or on an atom beside it. A binding energy is the separate parts' energy less the pair's, so it's positive where they attract. At a fixed charge the parts share it in the cheapest way that their counted states allow, which may leave a hole (h⁺) or an electron (e⁻) to the crystal. At a given Fermi level each has its own stable charge, and electrons come and go at that level. A neutral defect is the lowest of its neutral state and its charged ones with their carriers given to the crystal, at the band's edge or self-trapped. Each charge has the lowest sites, shape and spin that were found for it, so a level may join states on unlike sites. Levels are thermodynamic. Stable charges, structures and unlabelled values are HSE06's. A level at or just beyond an edge is of a localised state, and may lie inside the real gap, above all where HSE06's is too narrow. Another functional's values are for the same charges, from its own valence band, and may lie outside its own gap. They're left out where no such state was obtained in it, or its lowest isn't counted. A state isn't counted if a carrier has over 30% of its weight spread on the far half of the atoms, so shallow, hydrogen-like levels are missing, and such a donor or acceptor shows as charged across the gap. Nor is one in which the host breaks down at an extreme charge, by joining its anions with more holes than the parts bring or by further atoms leaving their sites, though most that have a milder charge's shape do count, as do most pairs with v_O at +2. Such states weren't searched in full. A state's energy is its cell's less the perfect cell's, with its electrons exchanged at the valence band's top and no reservoir for its atoms. Its nearest atoms are in Å from its middle. An atom's moment is the spin in its share of the cell, which can be a neighbour's dangling bond's. A small v is a vacancy.", "notes_with_values_in_HSE06_unless_they_name_another_method": ["Some of these results are doubtful; see the notes after them."], "band_gap_eV": {"HSE06": 9.58, "PBE0": 10.33, "r2SCAN": 8.55}, "binding_energies": {"at_fixed_charge": [{"reaction": "B_Be(+1) + v_Be(+1) → B_Be–v_Be(+2)", "binding_eV": {"HSE06": -0.28, "PBE0": -0.27, "r2SCAN": -0.39, "r2SCAN_in_the_large_cell": -0.37}}, {"reaction": "B_Be(+1) + v_Be(0) → B_Be–v_Be(+1)", "binding_eV": {"HSE06": 0.55, "PBE0": 0.54, "r2SCAN": 0.53, "r2SCAN_in_the_large_cell": 0.53}}, {"reaction": "B_Be(+1) + v_Be(-1) → B_Be–v_Be(0)", "binding_eV": {"HSE06": 1.13, "PBE0": 1.12, "r2SCAN": 1.07, "r2SCAN_in_the_large_cell": 1.06}}, {"reaction": "B_Be(+1) + v_Be(-2) → B_Be–v_Be(-1)", "binding_eV": {"HSE06": 1.64, "PBE0": 1.64, "r2SCAN": 1.65, "r2SCAN_in_the_large_cell": 1.62}}, {"reaction": "B_Be(-1) + v_Be(-2) → B_Be–v_Be(-3)", "binding_eV": {"HSE06": -0.2, "PBE0": -0.2, "r2SCAN": -0.16, "r2SCAN_in_the_large_cell": -0.19}}, {"reaction": "B_Be(-3) + v_Be(-2) → B_Be–v_Be(-5)", "binding_eV": {"HSE06": -1.97, "PBE0": -1.96, "r2SCAN": -1.94, "r2SCAN_in_the_large_cell": -1.9}}], "by_fermi_level_in_HSE06": [{"fermi_level": "the valence band's top", "reaction": "B_Be(+1) + v_Be(+1) → B_Be–v_Be(+2)", "binding_eV": {"HSE06": -0.28}}, {"fermi_level": "mid-gap", "reaction": "B_Be(+1) + v_Be(-2) → B_Be–v_Be(-1)", "binding_eV": {"HSE06": 1.64}}, {"fermi_level": "the conduction band's bottom", "reaction": "B_Be(-4) + v_Be(-2) → B_Be–v_Be(-5) + e⁻", "binding_eV": {"HSE06": -2.84}}], "between_neutral_defects_in_HSE06": {"binding_eV": {"HSE06": 7.45}, "with_their_carriers_in_the_crystal": []}, "further_apart_in_r2SCAN": {"charge": -1, "about": "Some pairings beyond nearest neighbours, on the nearest pair's kinds of site, each relaxed once at its spin, with no search. A negative energy means that it's bound more strongly.", "pairings": [{"sites_apart_Å": 3.8, "energy_above_the_nearest_pair_eV": {"r2SCAN": 0.52}}, {"sites_apart_Å": 3.8, "energy_above_the_nearest_pair_eV": {"r2SCAN": 0.58}}]}}, "stable_charges_in_HSE06": [2, 1, 0, -1, -3, -5], "charge_transition_levels": [{"transition": "(+2/+1)", "above_valence_band_eV": {"HSE06": 0.37, "PBE0": 0.76, "r2SCAN": -0.45, "r2SCAN_in_the_large_cell": -0.43}, "below_conduction_band_in_HSE06_eV": 9.21}, {"transition": "(+1/0)", "above_valence_band_eV": {"HSE06": 1.19, "PBE0": 1.57, "r2SCAN": 0.57, "r2SCAN_in_the_large_cell": 0.58}, "below_conduction_band_in_HSE06_eV": 8.38}, {"transition": "(0/-1)", "above_valence_band_eV": {"HSE06": 1.87, "PBE0": 2.25, "r2SCAN": 1.28, "r2SCAN_in_the_large_cell": 1.29}, "below_conduction_band_in_HSE06_eV": 7.71}, {"transition": "(-1/-3)", "above_valence_band_eV": {"HSE06": 8.34, "PBE0": 8.73, "r2SCAN": 7.53, "r2SCAN_in_the_large_cell": 7.54}, "below_conduction_band_in_HSE06_eV": 1.24}, {"transition": "(-3/-5)", "above_valence_band_eV": {"HSE06": 9.28, "PBE0": 9.67, "r2SCAN": 8.52, "r2SCAN_in_the_large_cell": 8.49}, "below_conduction_band_in_HSE06_eV": 0.3}], "levels_of_metastable_charges_between": [{"transition": "(-1/-2)", "above_valence_band_eV": {"HSE06": 9.01, "r2SCAN": 8.12}, "below_conduction_band_in_HSE06_eV": 0.56}, {"transition": "(-2/-3)", "above_valence_band_eV": {"HSE06": 7.66, "r2SCAN": 6.95}, "below_conduction_band_in_HSE06_eV": 1.92}, {"transition": "(-3/-4)", "above_valence_band_eV": {"HSE06": 9.48, "r2SCAN": 8.64}, "below_conduction_band_in_HSE06_eV": 0.1}, {"transition": "(-4/-5)", "above_valence_band_eV": {"HSE06": 9.08, "r2SCAN": 8.41}, "below_conduction_band_in_HSE06_eV": 0.49}], "parts_alone": {"B_Be": {"stable_charges_in_HSE06": [1, -1, -3, -4], "charge_transition_levels": [{"transition": "(+1/-1)", "above_valence_band_eV": {"HSE06": 7.41, "PBE0": 7.81, "r2SCAN": 6.63, "r2SCAN_in_the_large_cell": 6.63}, "below_conduction_band_in_HSE06_eV": 2.16}, {"transition": "(-1/-3)", "above_valence_band_eV": {"HSE06": 8.4, "PBE0": 8.79, "r2SCAN": 7.63, "r2SCAN_in_the_large_cell": 7.64}, "below_conduction_band_in_HSE06_eV": 1.18}, {"transition": "(-3/-4)", "above_valence_band_eV": {"HSE06": 8.71, "PBE0": 9.09, "r2SCAN": 7.85, "r2SCAN_in_the_large_cell": 7.91}, "below_conduction_band_in_HSE06_eV": 0.87}], "levels_of_metastable_charges_between": [{"transition": "(+1/0)", "above_valence_band_eV": {"HSE06": 8.1, "r2SCAN": 7.21}, "below_conduction_band_in_HSE06_eV": 1.48}, {"transition": "(0/-1)", "above_valence_band_eV": {"HSE06": 6.73, "r2SCAN": 6.06}, "below_conduction_band_in_HSE06_eV": 2.84}, {"transition": "(-1/-2)", "above_valence_band_eV": {"HSE06": 8.83, "PBE0": 9.22, "r2SCAN": 7.96, "r2SCAN_in_the_large_cell": 7.98}, "below_conduction_band_in_HSE06_eV": 0.75}, {"transition": "(-2/-3)", "above_valence_band_eV": {"HSE06": 7.97, "PBE0": 8.36, "r2SCAN": 7.3, "r2SCAN_in_the_large_cell": 7.31}, "below_conduction_band_in_HSE06_eV": 1.61}]}, "v_Be": {"stable_charges_in_HSE06": [1, 0, -1, -2], "charge_transition_levels": [{"transition": "(+1/0)", "above_valence_band_eV": {"HSE06": 1.19, "PBE0": 1.57, "r2SCAN": 0.47, "r2SCAN_in_the_large_cell": 0.46}, "below_conduction_band_in_HSE06_eV": 8.38}, {"transition": "(0/-1)", "above_valence_band_eV": {"HSE06": 1.77, "PBE0": 2.15, "r2SCAN": 1.11, "r2SCAN_in_the_large_cell": 1.11}, "below_conduction_band_in_HSE06_eV": 7.8}, {"transition": "(-1/-2)", "above_valence_band_eV": {"HSE06": 2.38, "PBE0": 2.77, "r2SCAN": 1.85, "r2SCAN_in_the_large_cell": 1.85}, "below_conduction_band_in_HSE06_eV": 7.19}]}}, "states": [{"method": "HSE06", "charge": 3, "stable_for_fermi_levels_eV": null, "net_spin_μB": 2, "structure": "One B lies on a 4-fold site of Be, with 4 O at 1.41 to 1.54 Å. A 4-fold site of Be is empty, 2.78 Å from the B. Of the host's other atoms, these have drawn together: O–O from 2.68 to 1.50 Å. Of the host's other atoms, these have drawn apart: Be–O from 1.65 to 2.74 Å and O–Be from 1.64 to 2.50 Å. Its largest moments, in μB, are 0.78 on O, 0.78 on O and 0.19 on O.", "energy_eV": {"HSE06": 38.214}, "of_which_Kumagai_Oba_correction_eV": 1.861}, {"method": "HSE06", "charge": 2, "stable_for_fermi_levels_eV": [0.0, 0.37], "net_spin_μB": 3, "structure": "One B lies on a 4-fold site of Be, with 4 O at 1.45 to 1.53 Å. A 4-fold site of Be is empty, 2.69 Å from the B. Its largest moments, in μB, are 0.84 on O, 0.83 on O and 0.82 on O.", "energy_eV": {"HSE06": 36.34}, "of_which_Kumagai_Oba_correction_eV": 0.823, "nearest_atoms": ["B 0.68 -1.16 0.00", "O 0.73 0.20 -0.50", "O 1.90 -1.91 -0.49", "O -0.56 -1.88 -0.49", "O 0.67 -1.17 1.52", "O -2.21 0.28 -0.60", "O -0.68 1.16 1.87", "O -0.69 2.93 -0.60"], "next_state_found": {"method": "HSE06", "higher_by_eV": {"HSE06": 0.01}, "net_spin_μB": 1, "structure": "One B lies on a 4-fold site of Be, with 4 O at 1.44 to 1.53 Å. A 4-fold site of Be is empty, 2.69 Å from the B. Its largest moments, in μB, are -0.84 on O, 0.83 on O and 0.82 on O. With opposed moments it may be a broken-symmetry stand-in, in which case the true spin state and the gaps to other spins may differ."}}, {"method": "HSE06", "charge": 1, "stable_for_fermi_levels_eV": [0.37, 1.19], "net_spin_μB": 2, "structure": "One B lies on a 4-fold site of Be, with 4 O at 1.43 to 1.53 Å. A 4-fold site of Be is empty, 2.69 Å from the B. Its largest moments, in μB, are 0.78 on O, 0.77 on O and 0.21 on O.", "energy_eV": {"HSE06": 36.707}, "of_which_Kumagai_Oba_correction_eV": 0.175, "nearest_atoms": ["B 0.69 -1.16 -0.01", "O 0.78 0.17 -0.53", "O 0.66 -1.18 1.51", "O 1.91 -1.94 -0.49", "O -0.57 -1.89 -0.49", "O -0.72 1.18 1.74", "O -2.20 0.30 -0.57", "O -0.70 2.90 -0.57"]}, {"method": "HSE06", "charge": 0, "stable_for_fermi_levels_eV": [1.19, 1.87], "net_spin_μB": 1, "structure": "One B lies on a 4-fold site of Be, with 4 O at 1.43 to 1.54 Å. A 4-fold site of Be is empty, 2.66 Å from the B. Its largest moments, in μB, are 0.80 on O.", "energy_eV": {"HSE06": 37.899}, "of_which_Kumagai_Oba_correction_eV": 0, "nearest_atoms": ["B 0.68 -0.40 -1.07", "O 0.80 -0.46 0.35", "O -0.55 0.32 -1.58", "O 1.91 0.33 -1.63", "O 0.67 -1.82 -1.63", "O -0.68 2.09 0.53", "O -2.15 -0.46 0.53", "O -0.70 0.40 2.93"], "next_state_found": {"method": "HSE06", "higher_by_eV": {"HSE06": 0.06}, "net_spin_μB": 1, "structure": "One B lies on a 4-fold site of Be, with 4 O at 1.43 to 1.55 Å. A 4-fold site of Be is empty, 2.68 Å from the B. Its largest moments, in μB, are 0.81 on O."}}, {"method": "HSE06", "charge": -1, "stable_for_fermi_levels_eV": [1.87, 8.34], "net_spin_μB": 0, "structure": "One B lies on a 4-fold site of Be, with 4 O at 1.42 to 1.54 Å. A 4-fold site of Be is empty, 2.67 Å from the B.", "energy_eV": {"HSE06": 39.769}, "of_which_Kumagai_Oba_correction_eV": 0.295, "nearest_atoms": ["B 0.68 -0.39 -1.07", "O 0.81 -0.47 0.34", "O -0.55 0.32 -1.59", "O 0.67 -1.83 -1.64", "O 1.92 0.34 -1.64", "O -2.18 -0.47 0.49", "O -0.68 2.12 0.49", "O -0.68 0.39 2.90"], "next_state_found": {"method": "HSE06", "higher_by_eV": {"HSE06": 0.06}, "net_spin_μB": 0, "structure": "One B lies on a 4-fold site of Be, with 4 O at 1.42 to 1.56 Å. A 4-fold site of Be is empty, 2.68 Å from the B."}}, {"method": "HSE06", "charge": -2, "stable_for_fermi_levels_eV": null, "net_spin_μB": 1, "structure": "One B lies 0.69 Å from a 4-fold site of Be, with 3 O at 1.41 to 1.54 Å and 2 Be at 2.13 to 2.15 Å. A 4-fold site of Be is empty, 2.34 Å from the B. Its largest moments, in μB, are 0.51 on B.", "energy_eV": {"HSE06": 48.783}, "of_which_Kumagai_Oba_correction_eV": 1.059}, {"method": "HSE06", "charge": -3, "stable_for_fermi_levels_eV": [8.34, 9.28], "net_spin_μB": 0, "structure": "One B lies 0.96 Å from a 4-fold site of Be, with 2 O at 1.40 to 1.43 Å and 2 Be at 1.85 to 1.90 Å. A 4-fold site of Be is empty, 1.98 Å from the B. Of the host's other atoms, these have drawn together: Be–Be from 2.69 to 2.08 Å. Of the host's other atoms, these have drawn apart: Be–O from 1.64 to 2.37 Å.", "energy_eV": {"HSE06": 56.439}, "of_which_Kumagai_Oba_correction_eV": 2.237, "nearest_atoms": ["B 0.47 -0.02 -0.87", "O 0.90 -0.79 0.22", "O -0.55 -0.29 -1.82", "O -0.48 0.03 2.70", "Be 1.75 1.29 -1.19", "O -2.01 -0.88 0.28", "Be -0.29 1.70 -1.13", "O -0.50 1.88 0.39", "O 2.42 0.09 -1.97"], "next_state_found": {"method": "HSE06", "higher_by_eV": {"HSE06": 0.58}, "net_spin_μB": 0, "structure": "One B lies 0.99 Å from a 4-fold site of Be, with 2 O at 1.36 to 1.57 Å and 1 Be at 1.75 Å. A 4-fold site of Be is empty, 1.80 Å from the B. Of the host's other atoms, these have drawn apart: O–Be from 1.64 to 2.46 Å."}}, {"method": "HSE06", "charge": -4, "stable_for_fermi_levels_eV": null, "net_spin_μB": 1, "structure": "One B lies 0.82 Å from a 4-fold site of O, with 1 O at 1.32 Å and 2 Be at 1.81 to 1.84 Å. A 4-fold site of Be is empty, 1.29 Å from the B. A 4-fold site of Be is empty, 1.42 Å from the B. The two empty sites are 2.69 Å apart. Of the host's other atoms, these have drawn together: O–Be from 2.72 to 1.67 Å. Of the host's other atoms, these have drawn apart: O–Be from 1.64 to 2.53 Å, Be–O from 1.65 to 2.32 Å and Be–O from 1.65 to 2.29 Å. Its largest moments, in μB, are 0.48 on B, 0.15 on Be and 0.10 on Be.", "energy_eV": {"HSE06": 65.916}, "of_which_Kumagai_Oba_correction_eV": 3.823}, {"method": "HSE06", "charge": -5, "stable_for_fermi_levels_eV": [9.28, 9.58], "net_spin_μB": 0, "structure": "One B lies 0.93 Å from a 4-fold site of Be, with 1 O at 1.38 Å and 4 Be at 1.96 to 2.06 Å. A 4-fold site of Be is empty, 1.75 Å from the B. Of the host's other atoms, these have drawn together: Be–Be from 2.69 to 1.96 Å and Be–Be from 2.69 to 1.96 Å. Of the host's other atoms, these have drawn apart: O–Be from 1.64 to 2.33 Å, Be–O from 1.64 to 2.61 Å, O–Be from 1.64 to 2.34 Å and O–Be from 1.64 to 2.60 Å.", "energy_eV": {"HSE06": 74.999}, "of_which_Kumagai_Oba_correction_eV": 5.979, "nearest_atoms": ["B -0.45 0.26 -0.71", "O -1.15 0.66 0.41", "O 0.44 -0.25 2.56", "O 2.02 0.58 0.17", "O 0.50 -2.04 0.17", "Be 0.25 -1.48 -1.29", "Be 1.41 0.52 -1.29", "Be -1.69 -1.28 -1.28", "Be 0.26 2.11 -1.28", "O 1.05 -0.60 -2.30"], "next_state_found": {"method": "HSE06", "higher_by_eV": {"HSE06": 0.27}, "net_spin_μB": 0, "structure": "One B lies 0.72 Å from a 4-fold site of O, with 1 O at 1.36 Å and 3 Be at 1.75 to 1.87 Å. A 4-fold site of Be is empty, 1.31 Å from the B. A 4-fold site of Be is empty, 1.45 Å from the B. The two empty sites are 2.69 Å apart. Of the host's other atoms, these have drawn together: O–Be from 2.72 to 1.65 Å and Be–Be from 2.68 to 2.17 Å. Of the host's other atoms, these have drawn apart: O–Be from 1.64 to 2.71 Å, Be–O from 1.65 to 2.38 Å and Be–O from 1.65 to 2.41 Å."}}, {"method": "HSE06", "charge": -6, "stable_for_fermi_levels_eV": null, "net_spin_μB": 1, "structure": "One Be lies between the sites, with 3 O at 1.59 to 1.83 Å, 1 B at 1.95 Å and 2 Be at 2.24 to 2.29 Å. One B lies 0.85 Å from a 4-fold site of O, with 1 O at 1.50 Å and 5 Be at 1.82 to 1.95 Å. A 4-fold site of Be is empty, 1.60 Å from the Be and 2.94 Å from the B. A 4-fold site of Be is empty, 1.52 Å from the Be and 3.11 Å from the B. The two empty sites are 2.68 Å apart. Those two atoms are 1.95 Å apart. Of the host's other atoms, these have drawn together: Be–Be from 2.69 to 2.13 Å, Be–Be from 2.68 to 2.23 Å, O–Be from 2.72 to 1.58 Å and Be–Be from 2.68 to 2.22 Å. Of the host's other atoms, these have drawn apart: Be–O from 1.64 to 2.70 Å, O–Be from 1.64 to 2.27 Å, O–Be from 1.65 to 2.19 Å and Be–O from 1.65 to 2.53 Å. Its largest moments, in μB, are 0.55 on B and 0.11 on Be.", "energy_eV": {"HSE06": 85.364}, "of_which_Kumagai_Oba_correction_eV": 8.388}, {"method": "HSE06", "charge": -7, "stable_for_fermi_levels_eV": null, "net_spin_μB": 0, "structure": "One Be lies between the sites, with 3 O at 1.53 to 1.71 Å, 1 B at 1.80 Å and 2 Be at 2.10 to 2.13 Å. One Be lies between the sites, with 3 O at 1.61 to 1.85 Å, 1 B at 2.00 Å and 1 Be at 2.17 Å. One O lies between the sites, with 3 Be at 1.52 to 1.59 Å and 1 B at 1.55 Å. One B lies 0.38 Å from a 4-fold site of O, with 1 O at 1.55 Å and 6 Be at 1.80 to 2.02 Å. A 4-fold site of Be is empty, 3.08 Å from the Be, 1.07 Å from the Be and 3.73 Å from the O. A 4-fold site of Be is empty, 1.13 Å from the Be, 1.77 Å from the Be and 2.76 Å from the O. A 4-fold site of Be is empty, 1.68 Å from the Be, 3.97 Å from the Be and 3.68 Å from the O. A 4-fold site of Be is empty, 4.59 Å from the Be, 4.12 Å from the Be and 2.07 Å from the O. Of the host's other atoms, these have drawn together: Be–Be from 2.69 to 2.25 Å, Be–Be from 2.68 to 2.20 Å and Be–Be from 2.69 to 2.10 Å. Of the host's other atoms, these have drawn apart: Be–O from 1.64 to 2.53 Å, O–Be from 1.64 to 2.70 Å, Be–O from 1.65 to 2.20 Å and Be–O from 1.65 to 2.52 Å.", "energy_eV": {"HSE06": 94.156}, "of_which_Kumagai_Oba_correction_eV": 11.054}], "search": {"charges_tried": [-8, -7, -6, -5, -4, -3, -2, -1, 0, 1, 2, 3], "r2SCAN_relaxations_in_the_small_cell": 642, "r2SCAN_relaxations_in_the_main_cell": 85, "HSE06_relaxations": 45}, "host_crystal": {"lattice": "relaxed in r²SCAN", "primitive_cell_Å": ["2.6903 0.0000 0.0000", "-1.3452 2.3299 0.0000", "0.0000 0.0000 4.3696"], "atoms_Å": ["Be 0.0000 1.5532 0.0005", "Be 1.3452 0.7766 2.1854", "O 0.0000 1.5532 1.6512", "O 1.3452 0.7766 3.8360"], "static_permittivity_in_r2SCAN_xx_yy_zz": [6.7, 6.7, 7.5], "supercells": {"small": {"atoms": 104, "nearest_image_Å": 9.7}, "main": {"atoms": 224, "nearest_image_Å": 12.5, "matrix": [[-3, -5, 1], [-5, -3, -1], [4, 1, -2]], "k_point": [0.105, -0.188, -0.333]}, "large": {"atoms": 456, "nearest_image_Å": 16}}}, "notes_on_the_results": {"notes_with_values_in_HSE06_unless_they_name_another_method": ["B_Be–v_Be(+2) has another spin within 0.1 eV, so its spin is undecided.", "B_Be–v_Be(-5) has more electrons than such parts usually hold, near the conduction band, so some may be the host's own.", "B_Be–v_Be(-5) has a charge correction of 6.0 eV, so its energy is less sure.", "B_Be–v_Be(-5) fits a point charge poorly, so its correction may be off by 0.2 eV, by a rough estimate.", "B_Be(-4) is metastable: in r²SCAN the same atoms are 0.16 eV lower as another defect, which isn't counted and wasn't itself searched. There: One O lies between the sites, with 1 B at 1.43 Å and 3 Be at 1.53 to 1.72 Å. One B lies on a 4-fold site of O, with 1 O at 1.43 Å and 4 Be at 1.75 to 1.90 Å. A 4-fold site of Be is empty, 1.18 Å from the O and 1.52 Å from the B. Those two atoms are 1.43 Å apart. Of the host's other atoms, these have drawn together: Be–Be from 2.68 to 2.15 Å, O–Be from 2.72 to 1.63 Å and Be–Be from 2.68 to 2.20 Å. Of the host's other atoms, these have drawn apart: O–Be from 1.64 to 2.23 Å, Be–O from 1.65 to 2.36 Å and Be–O from 1.65 to 2.67 Å. Its largest moments, in μB, are 0.43 on B, 0.16 on Be and 0.11 on O.", "B_Be(-4) has a charge correction of 3.5 eV, so its energy is less sure.", "B_Be(-4) fits a point charge poorly, so its correction may be off by 0.2 eV, by a rough estimate.", "B_Be(-5) has a state in which atoms of the host have left their sites to take the further electrons, which isn't counted. It would lie under the more positive charges for a Fermi level above 8.62 eV."]}, "run_times": ["search of many r²SCAN relaxations, four at a time, in the small cell, 17 runs (103 to 104 atoms): 489 to 1,683 s each on 16 vCPUs (AMD EPYC).", "r²SCAN relaxation, in the main cell, 88 runs: 31 to 220 s each on 8 vCPUs (AMD EPYC, Intel Xeon).", "HSE06 band edges, in the primitive cell (4 atoms): 8 s on 32 vCPUs (AMD EPYC).", "r²SCAN band edges, in the primitive cell, 2 runs (4 atoms): 6 to 8 s each on 32 vCPUs (AMD EPYC).", "HSE06 relaxation, in the main cell, 46 runs: 5 to 19 s each on one H100.", "r²SCAN relaxation, in the large cell, 8 runs: 4 to 10 s each on one H100.", "PBE0 relaxation, in the main cell, 8 runs: 5 to 8 s each on one H100.", "PBE0 band edges, in the primitive cell (4 atoms): 6 s on 32 vCPUs (AMD EPYC)."]}